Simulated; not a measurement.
{"reaction": "TiEt → Ti + Et", "what": "Loss of Et from ethyltitanium as a radical, in the gas", "ligands": {"Et": "ethyl"}, "about": "Each species is calculated as one uncharged molecule in vacuum, in its lowest form found, whatever its form in a real solid, liquid or vapour. Molecules are chosen to fill series, and some have never been made.", "series": ["Loss of Et from MEt as a radical, in the gas", "Loss of X from TiX as a radical, in the gas", "Loss of Et from TiEtₙ as a radical, in the gas"], "method": {"program": "The DFT code, in Gaussian basis sets, with all electrons and scalar relativity (X2C).", "structures": "Shapes, conformers and spins were searched with the learned potential OrbMol-v2. The lowest few of each spin were then relaxed in PBE0-D3(BJ), which also gave the harmonic vibrations. That used x2c-TZVPPall on C and H, and the energies' basis on other atoms.", "energies": "Single points on those structures, each with a search for lower electronic states, in x2c-TZVPPall (quadruple zeta from K on) with added diffuse functions, and with no counterpoise correction. Open shells are unrestricted, and so is a singlet where that lowers it. Each species has the spin that is lowest in ωB97M-V, which is the main method. ωB97M(2) is a double hybrid. Its second-order term can fail badly for a partly filled d shell, above all in the first row.", "CCSD(T)": "On restricted Hartree–Fock orbitals, in x2c-TZVPPall, plus MP2's change on going to x2c-QZVPPall with added diffuse functions. Hf to Hg instead have cc-pwCVTZ-PP and cc-pwCVQZ-PP, with core potentials. The valence is correlated, with any shells just under it, and the rest is frozen. It isn't extrapolated to a complete basis.", "thermal_terms": "An ideal gas at 1 bar, of rigid rotors with PBE0-D3(BJ)'s unscaled harmonic vibrations. The entropy of modes under about 100 cm⁻¹ is damped by Grimme's formula. Only one conformer counts, so entropies and free energies of floppy molecules are rough. All the methods share these terms, and the spin–orbit shift.", "charges_and_bond_orders": "Intrinsic charges and spin populations come from the DFT code's own form of intrinsic atomic orbitals, and bond orders are Wiberg–Mayer indices in similar orbitals.", "spin_orbit_coupling": "Only degenerate radicals' first-order lowering is counted, from their PBE0 orbitals, or for a free atom from the DFT code's built-in PBE atom."}, "check_against_measurements": "On 30 measured transition metals' bond enthalpies (nearly all to F, Cl or methyl, and none of them to Zr or Hf), ωB97M-V is off by a mean of 18 kJ/mol (4.8%), and passes the marks that were set beforehand. Its changes between like molecules are 23% off, and 47 of the 49 clear ones have the right sign. The other methods' mean errors are PBE0-D3(BJ) 3.7%, r²SCAN-D4 6.2%, ωB97M(2) 5.3%, CCSD(T) 3.8% on 25. CCSD(T)'s leaves out 1 case with a free Cu atom or opposed spins, withheld by a rule made after this check showed that such values can be far off.", "check_of_the_search": "Of 139 random reactions that were searched again, with 2.5 times the effort and other random starts, 0 of 263 species and 2 of 32 saddles came out over 4 kJ/mol lower. The largest fall in a barrier was 41 kJ/mol (13%). The reaction enthalpies moved by a mean of 0.1 kJ/mol (0.04%). That leaves out 1 whose repeat hadn't ended.", "doubts": ["Some of these results are doubtful; see the notes after them."], "products_less_reactants": {"enthalpy_at_298_K_kJ_per_mol": {"ωB97M-V": 179.6, "PBE0-D3(BJ)": 217.7, "r²SCAN-D4": 237.7, "ωB97M(2)": 178.8, "CCSD(T)": 172.6}, "agreement": "The 5 values agree on its sign. They span 65 kJ/mol, or 36% of ωB97M-V's.", "its_parts_kJ_per_mol": {"ωB97M-V electronic energy": 184.4, "spin–orbit shift": -2.8, "PBE0-D3(BJ) zero-point energy": -6.9, "heating to 298 K": 4.9}, "PBE0-D3(BJ)_entropy_at_298_K_J_per_mol_K": 126, "ωB97M-V_Gibbs_energy_at_1_bar_kJ_per_mol": {"298 K": 142, "500 K": 116, "700 K": 90}, "D3(BJ)_dispersion's_part_of_PBE0's_value_kJ_per_mol": 5.8}, "the_broken_bond_in_PBE0-D3(BJ)": {"ligand": "Et", "distances_Å": {"Ti–C": 2.111}, "bond_order": 0.83, "relaxed_force_constant_N_per_m": 158, "ligand's_intrinsic_charge_e": -0.44, "ligand's_Bader_charge_e": -0.57, "electronic_energy_to_part_the_unrelaxed_fragments_kJ_per_mol": 257, "their_relaxation_afterwards_kJ_per_mol": {"the rest": 0, "the ligand": -36}}, "ceilings_on_the_rate": {"method": "A rough ceiling, as no path was searched: the equilibrium constant, times the rate at which the two products would rejoin if every collision of hard spheres 5 Å across did so, and at most kT/h. A barrier to rejoining, a change of spin or the need to line up makes the real rate lower, perhaps by powers of ten. It's the forward rate alone, in the high-pressure limit, so a small molecule at a reactor's pressure can be far slower, and a surface far faster. The rates aren't checked against measurements, and an error of 10 kJ/mol changes one 8-fold at 300 °C. The methods share their entropies, whose error can be tenfold too, and isn't in the spread.", "200 °C": {"log10_of_the_rate_per_s": {"ωB97M-V": -3.2, "PBE0-D3(BJ)": -7.4, "r²SCAN-D4": -9.6, "ωB97M(2)": -3.1, "CCSD(T)": -2.5}, "spread_across_methods_in_powers_of_ten": 7.2, "in_ωB97M-V": {"set_by": "the products' parting", "ΔH_kJ_per_mol": 181, "log10_of_the_prefactor_of_exp(−ΔH/RT)_per_s": 16.7}}, "300 °C": {"log10_of_the_rate_per_s": {"ωB97M-V": 0.2, "PBE0-D3(BJ)": -3.2, "r²SCAN-D4": -5.1, "ωB97M(2)": 0.3, "CCSD(T)": 0.9}, "spread_across_methods_in_powers_of_ten": 5.9, "in_ωB97M-V": {"set_by": "the products' parting", "ΔH_kJ_per_mol": 181, "log10_of_the_prefactor_of_exp(−ΔH/RT)_per_s": 16.7}}, "400 °C": {"log10_of_the_rate_per_s": {"ωB97M-V": 2.6, "PBE0-D3(BJ)": -0.3, "r²SCAN-D4": -1.9, "ωB97M(2)": 2.7, "CCSD(T)": 3.2}, "spread_across_methods_in_powers_of_ten": 5.1, "in_ωB97M-V": {"set_by": "the products' parting", "ΔH_kJ_per_mol": 181, "log10_of_the_prefactor_of_exp(−ΔH/RT)_per_s": 16.7}}}, "species": [{"species": "TiEt", "name": "ethyltitanium", "formula": "C2H5Ti", "spin": "quartet", "⟨S²⟩_in_ωB97M-V": 3.761, "spins_tried": ["doublet", "quartet"], "electronic_energies_of_other_low_spins_over_this_one_kJ_per_mol": {"doublet": {"ωB97M-V": 17.0, "PBE0-D3(BJ)": 42.9, "r²SCAN-D4": 44.7, "ωB97M(2)": 24.2}}, "starts_relaxed": {"by the learned potential": 34, "by DFT, until clearly higher": 10}, "in_PBE0-D3(BJ)": {"bonds_to_the_centre": [{"ligand": "Et", "count": 1, "distances_Å": {"Ti–C": 2.111}, "bond_order": 0.83, "relaxed_force_constant_N_per_m": 158, "ligand's_intrinsic_charge_e": -0.44}], "centre's_charge_e": {"intrinsic": 0.44, "Bader": 0.57}, "centre's_intrinsic_spin_population": 3.06, "dipole_moment_D": 1.61, "highest_filled_level_eV": -4.56, "orbital_gap_eV": 3.04, "zero_point_energy_kJ_per_mol": 162.7, "entropy_at_298_K_J_per_mol_K": 309, "strongest_harmonic_infrared_bands_[cm⁻¹,km/mol]": [[446, 36], [2968, 20], [3010, 67], [3063, 33], [3086, 26]], "atoms_Å": "Ti 0.000 0.000 0.000; C 0.867 0.743 -2.893; C 0.691 1.323 -1.493; H -0.073 0.348 -3.290; H 1.585 -0.082 -2.904; H 1.227 1.481 -3.619; H -0.016 2.167 -1.508; H 1.642 1.736 -1.122"}}, {"species": "Ti", "name": "titanium atom", "formula": "Ti", "spin": "triplet", "⟨S²⟩_in_ωB97M-V": 2.002, "spins_tried": ["singlet", "triplet", "quintet"], "electronic_energies_of_other_low_spins_over_this_one_kJ_per_mol": {"quintet": {"ωB97M-V": 51.4, "PBE0-D3(BJ)": 6.4, "r²SCAN-D4": -27.8, "ωB97M(2)": 74.5}, "broken-symmetry singlet (a mixture of spins, with ⟨S²⟩ = 1.00 in ωB97M-V)": {"ωB97M-V": 45.7, "PBE0-D3(BJ)": 48.2, "r²SCAN-D4": 43.3, "ωB97M(2)": 45.6}}, "in_PBE0-D3(BJ)": {"centre's_intrinsic_spin_population": 2.0, "dipole_moment_D": 0.0, "highest_filled_level_eV": -4.74, "orbital_gap_eV": 2.45, "zero_point_energy_kJ_per_mol": 0.0, "entropy_at_298_K_J_per_mol_K": 180, "atoms_Å": "Ti 0.000 0.000 0.000"}}, {"species": "Et", "name": "ethyl radical", "formula": "C2H5", "smiles": "[CH2]C", "spin": "doublet", "⟨S²⟩_in_ωB97M-V": 0.753}], "notes_on_the_results": {"doubts": ["In ωB97M-V the doublet of TiEt is only 17 kJ/mol higher, which is too little to be sure of its spin.", "The methods disagree on the spin of Ti: the quintet is lower in r²SCAN-D4. Every value is for the triplet."]}, "run_times": ["search over shapes, conformers and spins, with the learned potential OrbMol-v2, 2 runs (7 to 8 atoms): 14 to 23 s each on 4 vCPUs (AMD EPYC, Intel Xeon).", "PBE0-D3(BJ) relaxations and vibrations, in the DFT code, 3 runs (1 to 8 atoms): 20 to 942 s each on 4 vCPUs (AMD EPYC).", "single points in four functionals, with PBE0's charges and bond orders, in the DFT code, 6 runs (1 to 8 atoms): 19 to 512 s each on 4 vCPUs (AMD EPYC).", "CCSD(T) in a triple-zeta basis, and MP2 in a quadruple-zeta one, in the DFT code (8 atoms): 1,491 s on 8 vCPUs (AMD EPYC).", "CCSD(T) in a triple-zeta basis, and MP2 in a quadruple-zeta one, in the DFT code, 2 runs (1 to 7 atoms): 9 to 27 s each on 4 vCPUs (AMD EPYC).", "PBE0-D3(BJ) single points of the two unrelaxed fragments, in the DFT code (1 atoms): 14 s on 4 vCPUs (AMD EPYC)."]}